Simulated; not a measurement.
{"formula": "BaO3", "space_group": "Aea2", "property": "effective masses", "method": {"name": "r²SCAN without spin–orbit coupling or phonons, as the bare bands' conductivity masses, averaged over each edge's carriers at 300 K", "program": "The DFT code and BoltzTraP2 26.3.1", "known_error": "In our tests against HSE06 with spin–orbit coupling, r²SCAN's mean masses were 8% off for the electrons of 12 semiconductors and 13% off for the holes of nine, which were mostly too light."}, "notes": ["A carrier's mass is the harmonic mean over directions.", "The distance to the next band is the least at one k-point, among the states within 0.1 eV of the edge.", "Coordinates of k are in the reciprocal axes of the conventional cell.", "The remaining notes are on the crystal's structure and ground state.", "The gap in r²SCAN is typically 20 to 30% too narrow, by our tests."], "structure": {"cell": {"a": 5.863, "b": 7.225, "c": 6.33}, "sites": [["Ba", "4a", 0, 0, 0], ["O", "4a", 0, 0, 0.4721], ["O", "8b", 0.093, 0.1436, 0.6061]], "relaxed_in": "r²SCAN", "starting_structure": "a calculated one from the Open Quantum Materials Database"}, "values": {"electron_mass_mₑ": 1.4, "electron_masses_by_direction_mₑ": {"along b": 1.2, "along c": 1.2, "along a": 2.0}, "electron_density_of_states_mass_mₑ": 1.3, "effective_density_of_conduction_states_at_300_K_per_cm3": 3.9e+19, "conduction_bottom_at": "zone-boundary point k = (0, 1, 0)", "distance_to_the_next_conduction_band_eV": 0.25, "hole_mass_mₑ": 2.7, "hole_masses_by_direction_mₑ": {"along b": 2.2, "along a": 2.9, "along c": 3.3}, "hole_density_of_states_mass_mₑ": 2.6, "effective_density_of_valence_states_at_300_K_per_cm3": 1.1e+20, "valence_top_at": "zone-boundary point k = (0, 1, 0)", "distance_to_the_next_valence_band_eV": 0.46}, "ground_state": {"method": "r²SCAN", "program": "dft", "energy_above_hull_meV_per_atom": 103, "magnetic_order": "none"}, "run_times": {"this_property": ["r²SCAN single point with band energies, 2 runs (8 atoms, 72 k-points): 11 s (bands at 112 k-points) and 12 s (bands at 80 k-points) on 4 vCPUs (AMD EPYC).", "r²SCAN single point with band energies, 3 runs (8 atoms, 72 k-points): from 7 s to 11 s (both of those: bands at 320 k-points) on 16 vCPUs (AMD EPYC), summing to 26 s.", "BoltzTraP2, band interpolation and Boltzmann transport (8 atoms, 4 bands, 436 irreducible k-points): 5 s on 4 vCPUs (AMD EPYC).", "Together these used 8.8 vCPU-minutes."]}}